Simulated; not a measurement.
{"material": "CuGa₂ on 6H-SiC(0001)", "family": "contacts to silicon carbide", "design": {"semiconductor": "6H-SiC", "face": "(0001)", "contact": "CuGa2"}, "name": "CuGa₂ on 6H-SiC(0001)", "semiconductor": "6H-SiC", "semiconductor_face": "(0001)", "contact": "CuGa2", "contact_structure": "relaxed from COD 1524302", "contact_space_group": "P4/mmm", "spin": "none, so any magnetic order is left out", "terminating_element": null, "segregated_element": null, "method": "Periodic cells of alternating semiconductor and contact, each with two interfaces and its own orientation of the contact, which takes the strain. The learned potential PET-MAD chose each cell's endings and arrangement. Our DFT code then relaxed all but the semiconductor's middle in r²SCAN (PAW, 480 eV). A barrier joins r²SCAN's Fermi level to the bulk's HSE06 band edges through the electrostatic potential in that middle, with spin–orbit coupling in the valence edge. It is the named face's, and the interface energy is the mean of that face's and the opposite one's. The interface energy is against the bulk semiconductor and the strained contact, whose strain energy is the learned potential's, at the chemical potentials given, which are in the middle of any range that is left free, and against the pure element for any added atoms. That with no reservoir has each cell at the potentials that favour it least, of those that the two crystals allow. A relaxation has settled once its forces are under 0.12 eV/Å and the next step promises under 0.03 eV, or once they are under 0.35 eV/Å and two steps have gained under 0.03 eV.", "check_against_measurements": {"summary": "This method failed its comparison with measurements on such contacts. Against 8 published barriers of cleanly laid or reacted contacts on bare 6H-SiC, it was 0.39 eV off (root mean square), and 0.18 eV too high on average. Seven more, on oxygen-covered 3C-SiC, were 0.71 eV too low. Over all 15, the difference between two contacts was 0.51 eV off, which is worse than the 0.41 eV of predicting none, and had the right sign in only 12 of 23 pairs that differ by 0.2 eV or more. Most compounds, and interface energies, are unchecked. The calculated gaps are 0.11 to 0.14 eV under the measured ones in Hara's thesis (Kyoto University). So these values are this method's, and aren't known to be a real contact's.", "properties": {}}, "notes": ["on this polar face the barrier is rough, as the potential's slope in the semiconductor's middle is followed in a straight line to the face", "every interface is clean and at 0 K; the search lets the outer 3 to 4 Å of each crystal mix, which for a reactive metal can take up most or all of the contact, as that may be only 11 Å thick", "the search is short and can miss the lowest arrangement, and the barriers have no image lowering or band bending", "the k-mesh is shifted to leave out the zone's centre, so states at a band's very edge aren't sampled; a negative barrier means that the Fermi level lies in the band, and its size is rough", "VASP supplied the band edges' small steps from the k-mesh to the true extrema, and the spin–orbit shift", "the search could add or remove outer atoms, so the element that meets the contact needn't be the one that usually ends this face"], "electron_barrier_eV": 1.2, "hole_barrier_eV": 1.71, "hse06_band_gap_eV": 2.91, "interface_energy_J_per_m2": 1.03, "interface_energy_with_no_reservoir_J_per_m2": 1.05, "values_are": "means over the cells", "cells_without_a_result": 0, "barrier_standard_error_eV": 0.19, "barrier_standard_error_is": "from the 0.27 eV by which such a contact's cells usually scatter", "chemical_potentials_against_the_elements_eV": {"Si": -0.36, "C": -0.36, "Cu": -0.12, "Ga": -0.06}, "cells": [{"contact_face": "(001)", "contact_strains_percent": [-1.7, -5.4], "area_angstrom2": 73.8, "formula": "C81Cu30Ga58Si81", "electron_barrier_eV": 1.22, "hole_barrier_eV": 1.68, "interface_energy_J_per_m2": 1.04, "rough_electron_barrier_at_the_opposite_face_eV": 1.76, "k_mesh": [6, 2, 1], "largest_force_eV_per_angstrom": 0.049, "relaxation_settled": true, "thickest_mixed_layer_angstrom": 0.0, "contact_atoms": 88, "contact_atoms_over_3.6_angstrom_from_the_semiconductors": 70, "structure_from_the_learned_potential": {"lattice_angstrom": [[0.0, 5.329, 0.0], [-13.845, -2.664, 0.0], [-2.85, 0.845, 40.517]], "species": ["Cu", "Cu", "Cu", "Cu", "Cu", "Cu", "Cu", "Cu", "Cu", "Cu", "Ga", "Ga", "Ga", "Ga", "Ga", "Ga", "Ga", "Ga", "Ga", "C", "C", "C", "C", "C", "C", "C", "C", "C", "Si", "Si", "Si", "Si", "Si", "Si", "Si", "Si", "Si", "C", "C", "C", "C", "C", "C", "C", "C", "C", "Si", "Si", "Si", "Si", "Si", "Si", "Si", "Si", "Si", "C", "C", "C", "C", "C", "C", "C", "C", "C", "Si", "Si", "Si", "Si", "Si", "Si", "Si", "Si", "Si", "C", "C", "C", "C", "C", "C", "C", "C", "C", "Si", "Si", "Si", "Si", "Si", "Si", "Si", "Si", "Si", "C", "C", "C", "C", "C", "C", "C", "C", "C", "Si", "Si", "Si", "Si", "Si", "Si", "Si", "Si", "Si", "C", "C", "C", "C", "C", "C", "C", "C", "C", "Si", "Si", "Si", "Si", "Si", "Si", "Si", "Si", "Si", "C", "C", "C", "C", "C", "C", "C", "C", "C", "Si", "Si", "Si", "Si", "Si", "Si", "Si", "Si", "Si", "C", "C", "C", "C", "C", "C", "C", "C", "C", "Si", "Si", "Si", "Si", "Si", "Si", "Si", "Si", "Si", "C", "C", "C", "C", "C", "C", "C", "C", "C", "Si", "Si", "Si", "Si", "Si", "Si", "Si", "Si", "Si", "Ga", "Ga", "Ga", "Ga", "Ga", "Ga", "Ga", "Ga", "Ga", "Cu", "Cu", "Cu", "Cu", "Cu", "Cu", "Cu", "Cu", "Cu", "Cu", "Ga", "Ga", "Ga", "Ga", "Ga", "Ga", "Ga", "Ga", "Ga", "Ga", "Ga", "Ga", "Ga", "Ga", "Ga", "Ga", "Ga", "Ga", "Ga", "Ga", "Cu", "Cu", "Cu", "Cu", "Cu", "Cu", "Cu", "Cu", "Cu", "Cu", "Ga", "Ga", "Ga", "Ga", "Ga", "Ga", "Ga", "Ga", "Ga", "Ga", "Ga", "Ga", "Ga", "Ga", "Ga", "Ga", "Ga", "Ga", "Ga", "Ga"], "cartesian_positions_angstrom": [[-0.193, 2.161, -14.168], [-2.997, 2.159, -14.169], [-5.775, 2.172, -14.176], [-11.278, -0.479, -14.176], [-2.999, -0.378, -14.16], [-0.189, 4.95, -14.158], [-5.79, -0.389, -14.163], [-8.513, 2.217, -14.172], [-11.254, 2.266, -14.157], [-8.549, -0.426, -14.166], [-1.574, 0.888, -12.426], [-4.499, 0.885, -12.422], [-12.486, -1.779, -12.417], [-7.456, 0.875, -12.405], [-9.5, -1.796, -12.391], [-10.525, 0.868, -12.354], [-6.351, 3.54, -12.328], [-13.748, 0.881, -12.292], [-3.122, 3.547, -12.282], [-1.544, 0.886, -10.392], [-4.6, 0.887, -10.393], [-12.33, -1.777, -10.392], [-7.664, 0.887, -10.386], [-9.26, -1.778, -10.382], [-10.743, 0.885, -10.366], [-6.176, 3.549, -10.352], [-13.835, 0.885, -10.331], [-3.083, 3.549, -10.325], [-9.21, 1.777, -9.779], [-7.715, -0.886, -9.779], [-10.787, -0.892, -9.776], [-12.29, 1.781, -9.774], [-6.14, 1.77, -9.771], [-4.63, -0.882, -9.768], [-1.537, 4.447, -9.762], [-0.01, 1.766, -9.765], [-3.074, 1.765, -9.761], [-9.221, 1.776, -7.88], [-10.777, -0.89, -7.878], [-7.702, -0.887, -7.879], [-4.621, -0.887, -7.872], [-6.148, 1.774, -7.875], [-12.3, 1.778, -7.875], [-1.538, 4.443, -7.868], [-3.076, 1.771, -7.869], [-0.004, 1.772, -7.871], [-9.236, 0.0, -7.245], [-10.762, 2.664, -7.244], [-7.689, 2.665, -7.244], [-12.31, -0.0, -7.242], [-6.16, -0.001, -7.242], [-13.842, 2.663, -7.237], [-4.615, 2.664, -7.239], [-1.54, 2.663, -7.237], [-3.08, -0.002, -7.236], [-12.308, -0.0, -5.344], [-9.233, 0.0, -5.346], [-10.767, 2.664, -5.345], [-6.157, -0.001, -5.345], [-7.691, 2.664, -5.346], [-3.078, -0.001, -5.341], [-4.616, 2.664, -5.343], [0.0, -0.002, -5.342], [-1.54, 2.663, -5.342], [-0.0, 1.775, -4.721], [-10.769, -0.889, -4.722], [-12.306, 1.776, -4.721], [-7.694, -0.889, -4.722], [-9.229, 1.776, -4.723], [-4.617, 4.44, -4.721], [-6.154, 1.775, -4.722], [-1.539, 4.44, -4.72], [-3.078, 1.775, -4.72], [0.0, 1.776, -2.831], [-10.768, -0.888, -2.831], [-12.307, 1.776, -2.831], [-7.692, -0.888, -2.831], [-9.23, 1.776, -2.831], [-4.615, 4.441, -2.831], [-6.153, 1.776, -2.831], [-1.538, 4.441, -2.831], [-3.077, 1.776, -2.831], [-1.538, 0.888, -2.204], [-12.307, -1.776, -2.204], [0.0, 3.553, -2.204], [-9.23, -1.776, -2.204], [-10.768, 0.888, -2.204], [-6.153, 3.553, -2.204], [-7.692, 0.888, -2.204], [-3.077, 3.553, -2.204], [-4.615, 0.888, -2.204], [-1.538, 0.888, -0.317], [-12.307, -1.776, -0.317], [0.0, 3.553, -0.317], [-9.23, -1.776, -0.317], [-10.768, 0.888, -0.317], [-6.153, 3.553, -0.317], [-7.692, 0.888, -0.317], [-3.077, 3.553, -0.317], [-4.615, 0.888, -0.317], [-12.307, 0.0, 0.314], [-9.23, 0.0, 0.314], [-10.768, 2.664, 0.314], [-6.153, 0.0, 0.314], [-7.692, 2.664, 0.314], [-3.077, 0.0, 0.314], [-4.615, 2.664, 0.314], [0.0, 0.0, 0.314], [-1.538, 2.664, 0.314], [-12.307, 0.0, 2.206], [-9.23, 0.0, 2.206], [-10.768, 2.664, 2.206], [-6.153, 0.0, 2.206], [-7.692, 2.664, 2.206], [-3.077, 0.0, 2.206], [-4.615, 2.664, 2.206], [0.0, 0.0, 2.206], [-1.538, 2.664, 2.206], [-1.538, 0.888, 2.831], [-12.307, -1.776, 2.831], [0.0, 3.553, 2.831], [-9.23, -1.776, 2.831], [-10.768, 0.888, 2.831], [-6.153, 3.553, 2.831], [-7.692, 0.888, 2.831], [-3.077, 3.553, 2.831], [-4.615, 0.888, 2.831], [-1.537, 0.889, 4.725], [-12.306, -1.775, 4.723], [-0.001, 3.554, 4.721], [-9.229, -1.775, 4.722], [-10.769, 0.89, 4.722], [-6.153, 3.554, 4.721], [-7.692, 0.89, 4.723], [-3.077, 3.553, 4.722], [-4.616, 0.89, 4.725], [0.002, 1.778, 5.348], [-10.767, -0.886, 5.345], [-12.308, 1.777, 5.346], [-7.691, -0.887, 5.345], [-9.232, 1.778, 5.346], [-4.615, 4.44, 5.346], [-6.155, 1.779, 5.348], [-1.539, 4.44, 5.346], [-3.077, 1.778, 5.35], [-4.615, 4.44, 7.238], [-1.538, 4.44, 7.238], [-12.31, 1.779, 7.238], [-7.687, -0.885, 7.238], [-9.237, 1.78, 7.239], [-10.761, -0.885, 7.239], [-6.159, 1.78, 7.244], [-13.839, -0.885, 7.244], [-3.076, 1.78, 7.25], [-3.076, -0.004, 7.86], [-0.003, 5.33, 7.865], [-6.149, 0.002, 7.865], [-7.702, 2.669, 7.866], [-12.295, 0.004, 7.866], [-9.221, 0.004, 7.864], [-10.777, 2.669, 7.865], [-4.622, 2.667, 7.872], [-1.53, 2.667, 7.872], [-3.077, -0.007, 9.753], [-0.017, 5.33, 9.762], [-6.138, 0.001, 9.763], [-12.277, 0.005, 9.766], [-7.724, 2.67, 9.767], [-10.798, 2.67, 9.765], [-9.202, 0.006, 9.764], [-4.634, 2.663, 9.783], [-1.521, 2.663, 9.782], [-3.077, 1.768, 10.368], [-13.806, -0.894, 10.404], [-6.194, 1.77, 10.405], [-10.729, -0.889, 10.4], [-9.27, 1.776, 10.4], [-7.663, -0.888, 10.405], [-12.336, 1.776, 10.404], [-4.604, 4.445, 10.41], [-1.55, 4.444, 10.409], [-3.073, 1.728, 12.737], [-13.323, -0.949, 12.8], [-6.673, 1.715, 12.802], [-10.262, -0.951, 12.807], [-9.729, 1.714, 12.808], [-7.302, -0.944, 12.839], [-12.682, 1.722, 12.839], [-4.462, 4.425, 12.874], [-1.672, 4.428, 12.875], [-8.585, 3.069, 14.515], [-8.586, 0.384, 14.517], [-11.406, 0.404, 14.514], [-11.404, 3.05, 14.518], [-5.807, 3.101, 14.596], [-0.335, 3.102, 14.597], [-5.814, 0.368, 14.611], [-0.326, 0.37, 14.614], [-3.07, 3.118, 14.63], [-3.07, 0.365, 14.648], [-7.207, 1.729, 16.253], [-9.961, 1.726, 16.228], [-12.725, 1.727, 16.282], [-1.672, 4.398, 16.329], [-4.469, 4.397, 16.329], [-7.262, -0.938, 16.282], [-10.027, -0.938, 16.229], [-12.78, -0.934, 16.254], [-1.692, 1.737, 16.278], [-4.452, 1.736, 16.277], [-7.216, 1.728, 18.764], [-9.976, 1.727, 18.746], [-12.746, 1.728, 18.776], [-1.682, 4.395, 18.805], [-4.461, 4.394, 18.806], [-7.231, -0.936, 18.779], [-9.994, -0.937, 18.748], [-12.759, -0.936, 18.764], [-1.684, 1.73, 18.779], [-4.454, 1.73, 18.78], [-8.608, 3.065, 20.469], [-11.366, 3.064, 20.464], [-0.297, 0.4, 20.479], [-3.075, 0.4, 20.49], [-5.844, 0.398, 20.488], [-8.608, 0.397, 20.47], [-11.366, 0.399, 20.464], [-0.297, 3.065, 20.478], [-3.075, 3.066, 20.489], [-5.844, 3.066, 20.487], [-7.231, 1.73, 22.165], [-9.996, 1.73, 22.157], [-12.762, 1.73, 22.167], [-1.688, 4.394, 22.196], [-4.459, 4.394, 22.212], [-7.225, -0.936, 22.199], [-9.984, -0.935, 22.173], [-12.747, -0.934, 22.158], [-1.679, 1.73, 22.166], [-4.457, 1.73, 22.174], [-7.245, 1.73, 24.642], [-10.031, 1.732, 24.637], [-12.786, 1.737, 24.656], [-1.687, 4.4, 24.7], [-4.449, 4.398, 24.725], [-7.217, -0.931, 24.708], [-9.968, -0.928, 24.669], [-12.713, -0.931, 24.639], [-1.639, 1.73, 24.641], [-4.439, 1.73, 24.651]]}, "structure_relaxed_in_r2scan": {"lattice_angstrom": [[0.0, 5.329, 0.0], [-13.845, -2.664, 0.0], [-2.864, 0.857, 40.523]], "species": ["Cu", "Cu", "Cu", "Cu", "Cu", "Cu", "Cu", "Cu", "Cu", "Cu", "Ga", "Ga", "Ga", "Ga", "Ga", "Ga", "Ga", "Ga", "Ga", "C", "C", "C", "C", "C", "C", "C", "C", "C", "Si", "Si", "Si", "Si", "Si", "Si", "Si", "Si", "Si", "C", "C", "C", "C", "C", "C", "C", "C", "C", "Si", "Si", "Si", "Si", "Si", "Si", "Si", "Si", "Si", "C", "C", "C", "C", "C", "C", "C", "C", "C", "Si", "Si", "Si", "Si", "Si", "Si", "Si", "Si", "Si", "C", "C", "C", "C", "C", "C", "C", "C", "C", "Si", "Si", "Si", "Si", "Si", "Si", "Si", "Si", "Si", "C", "C", "C", "C", "C", "C", "C", "C", "C", "Si", "Si", "Si", "Si", "Si", "Si", "Si", "Si", "Si", "C", "C", "C", "C", "C", "C", "C", "C", "C", "Si", "Si", "Si", "Si", "Si", "Si", "Si", "Si", "Si", "C", "C", "C", "C", "C", "C", "C", "C", "C", "Si", "Si", "Si", "Si", "Si", "Si", "Si", "Si", "Si", "C", "C", "C", "C", "C", "C", "C", "C", "C", "Si", "Si", "Si", "Si", "Si", "Si", "Si", "Si", "Si", "C", "C", "C", "C", "C", "C", "C", "C", "C", "Si", "Si", "Si", "Si", "Si", "Si", "Si", "Si", "Si", "Ga", "Ga", "Ga", "Ga", "Ga", "Ga", "Ga", "Ga", "Ga", "Cu", "Cu", "Cu", "Cu", "Cu", "Cu", "Cu", "Cu", "Cu", "Cu", "Ga", "Ga", "Ga", "Ga", "Ga", "Ga", "Ga", "Ga", "Ga", "Ga", "Ga", "Ga", "Ga", "Ga", "Ga", "Ga", "Ga", "Ga", "Ga", "Ga", "Cu", "Cu", "Cu", "Cu", "Cu", "Cu", "Cu", "Cu", "Cu", "Cu", "Ga", "Ga", "Ga", "Ga", "Ga", "Ga", "Ga", "Ga", "Ga", "Ga", "Ga", "Ga", "Ga", "Ga", "Ga", "Ga", "Ga", "Ga", "Ga", "Ga"], "cartesian_positions_angstrom": [[-0.17, 2.153, -14.142], [-2.99, 2.151, -14.143], [-5.784, 2.162, -14.152], [-11.236, -0.494, -14.149], [-2.99, -0.395, -14.147], [-0.184, 4.932, -14.147], [-5.77, -0.41, -14.157], [-8.533, 2.199, -14.161], [-11.265, 2.245, -14.159], [-8.501, -0.451, -14.163], [-1.561, 0.884, -12.415], [-4.515, 0.887, -12.41], [-12.448, -1.78, -12.403], [-7.499, 0.894, -12.385], [-9.443, -1.774, -12.373], [-10.585, 0.895, -12.327], [-6.31, 3.549, -12.306], [-13.781, 0.886, -12.267], [-3.112, 3.548, -12.26], [-1.544, 0.891, -10.392], [-4.604, 0.892, -10.391], [-12.328, -1.772, -10.389], [-7.67, 0.892, -10.383], [-9.259, -1.772, -10.377], [-10.748, 0.892, -10.355], [-6.176, 3.554, -10.344], [-13.838, 0.889, -10.322], [-3.085, 3.553, -10.318], [-9.215, 1.782, -9.773], [-7.712, -0.881, -9.773], [-10.785, -0.887, -9.771], [-12.295, 1.787, -9.766], [-6.145, 1.774, -9.768], [-4.629, -0.877, -9.764], [-1.539, 4.453, -9.757], [-0.009, 1.769, -9.763], [-3.076, 1.768, -9.762], [-9.222, 1.779, -7.875], [-10.777, -0.889, -7.874], [-7.702, -0.885, -7.875], [-4.622, -0.886, -7.869], [-6.149, 1.775, -7.872], [-12.301, 1.779, -7.87], [-1.539, 4.444, -7.865], [-3.077, 1.772, -7.868], [-0.004, 1.773, -7.868], [-9.236, 0.002, -7.245], [-10.764, 2.666, -7.243], [-7.689, 2.666, -7.245], [-12.31, 0.0, -7.243], [-6.16, 0.001, -7.242], [-13.843, 2.664, -7.238], [-4.615, 2.664, -7.242], [-1.54, 2.663, -7.241], [-3.08, -0.001, -7.238], [-12.309, 0.0, -5.345], [-9.233, 0.001, -5.346], [-10.767, 2.665, -5.345], [-6.156, 0.0, -5.345], [-7.691, 2.666, -5.346], [-3.078, -0.001, -5.342], [-4.615, 2.665, -5.345], [0.0, -0.001, -5.343], [-1.539, 2.664, -5.344], [-0.001, 1.776, -4.722], [-10.769, -0.887, -4.723], [-12.306, 1.776, -4.722], [-7.694, -0.888, -4.723], [-9.23, 1.777, -4.723], [-4.617, 4.44, -4.722], [-6.154, 1.777, -4.722], [-1.539, 4.44, -4.721], [-3.078, 1.776, -4.722], [0.0, 1.776, -2.831], [-10.768, -0.888, -2.831], [-12.307, 1.776, -2.831], [-7.692, -0.888, -2.831], [-9.23, 1.776, -2.831], [-4.615, 4.441, -2.831], [-6.153, 1.776, -2.831], [-1.538, 4.441, -2.831], [-3.077, 1.776, -2.831], [-1.538, 0.888, -2.204], [-12.307, -1.776, -2.204], [0.0, 3.553, -2.204], [-9.23, -1.776, -2.204], [-10.768, 0.888, -2.204], [-6.153, 3.553, -2.204], [-7.692, 0.888, -2.204], [-3.077, 3.553, -2.204], [-4.615, 0.888, -2.204], [-1.538, 0.888, -0.317], [-12.307, -1.776, -0.317], [0.0, 3.553, -0.317], [-9.23, -1.776, -0.317], [-10.768, 0.888, -0.317], [-6.153, 3.553, -0.317], [-7.692, 0.888, -0.317], [-3.077, 3.553, -0.317], [-4.615, 0.888, -0.317], [-12.307, 0.0, 0.314], [-9.23, 0.0, 0.314], [-10.768, 2.664, 0.314], [-6.153, 0.0, 0.314], [-7.692, 2.664, 0.314], [-3.077, 0.0, 0.314], [-4.615, 2.664, 0.314], [0.0, 0.0, 0.314], [-1.538, 2.664, 0.314], [-12.307, 0.0, 2.206], [-9.23, 0.0, 2.206], [-10.768, 2.664, 2.206], [-6.153, 0.0, 2.206], [-7.692, 2.664, 2.206], [-3.077, 0.0, 2.206], [-4.615, 2.664, 2.206], [0.0, 0.0, 2.206], [-1.538, 2.664, 2.206], [-1.538, 0.888, 2.831], [-12.307, -1.776, 2.831], [0.0, 3.553, 2.831], [-9.23, -1.776, 2.831], [-10.768, 0.888, 2.831], [-6.153, 3.553, 2.831], [-7.692, 0.888, 2.831], [-3.077, 3.553, 2.831], [-4.615, 0.888, 2.831], [-1.538, 0.887, 4.724], [-12.306, -1.776, 4.72], [0.0, 3.551, 4.719], [-9.228, -1.776, 4.718], [-10.768, 0.888, 4.718], [-6.152, 3.551, 4.719], [-7.691, 0.888, 4.72], [-3.076, 3.55, 4.721], [-4.614, 0.887, 4.724], [0.002, 1.776, 5.345], [-10.766, -0.888, 5.341], [-12.307, 1.776, 5.34], [-7.689, -0.889, 5.341], [-9.231, 1.777, 5.341], [-4.614, 4.438, 5.344], [-6.154, 1.775, 5.346], [-1.537, 4.438, 5.343], [-3.076, 1.776, 5.35], [-4.613, 4.437, 7.233], [-1.538, 4.437, 7.232], [-12.311, 1.776, 7.228], [-7.685, -0.888, 7.228], [-9.236, 1.778, 7.229], [-10.76, -0.887, 7.229], [-6.157, 1.777, 7.238], [-13.839, -0.888, 7.238], [-3.075, 1.776, 7.246], [-3.076, -0.008, 7.861], [-0.004, 5.327, 7.86], [-6.147, -0.002, 7.861], [-7.703, 2.666, 7.859], [-12.293, 0.002, 7.859], [-9.218, 0.002, 7.856], [-10.778, 2.666, 7.855], [-4.622, 2.664, 7.87], [-1.529, 2.664, 7.87], [-3.075, -0.011, 9.751], [-0.013, 5.326, 9.755], [-6.137, -0.003, 9.756], [-12.273, 0.002, 9.757], [-7.721, 2.666, 9.757], [-10.793, 2.665, 9.75], [-9.202, 0.001, 9.752], [-4.632, 2.663, 9.782], [-1.518, 2.663, 9.783], [-3.075, 1.766, 10.359], [-13.801, -0.897, 10.388], [-6.194, 1.769, 10.389], [-10.725, -0.893, 10.386], [-9.27, 1.772, 10.385], [-7.663, -0.891, 10.392], [-12.332, 1.775, 10.39], [-4.604, 4.445, 10.415], [-1.546, 4.445, 10.415], [-3.077, 1.741, 12.733], [-13.398, -0.926, 12.786], [-6.604, 1.738, 12.788], [-10.324, -0.924, 12.802], [-9.668, 1.735, 12.802], [-7.364, -0.916, 12.832], [-12.623, 1.742, 12.831], [-4.491, 4.434, 12.882], [-1.652, 4.433, 12.881], [-8.575, 3.065, 14.555], [-8.623, 0.375, 14.56], [-11.417, 0.402, 14.558], [-11.369, 3.042, 14.557], [-5.815, 3.102, 14.616], [-0.34, 3.102, 14.615], [-5.835, 0.365, 14.622], [-0.307, 0.367, 14.621], [-3.077, 3.121, 14.651], [-3.072, 0.362, 14.658], [-7.208, 1.727, 16.275], [-9.96, 1.725, 16.26], [-12.728, 1.73, 16.293], [-1.67, 4.403, 16.333], [-4.477, 4.401, 16.335], [-7.266, -0.934, 16.296], [-10.033, -0.938, 16.26], [-12.783, -0.934, 16.272], [-1.689, 1.738, 16.286], [-4.457, 1.735, 16.288], [-7.204, 1.73, 18.782], [-9.967, 1.728, 18.767], [-12.745, 1.728, 18.78], [-1.686, 4.392, 18.805], [-4.46, 4.394, 18.808], [-7.234, -0.937, 18.786], [-10.009, -0.939, 18.767], [-12.779, -0.938, 18.776], [-1.697, 1.73, 18.789], [-4.447, 1.732, 18.792], [-8.604, 3.063, 20.487], [-11.372, 3.06, 20.476], [-0.301, 0.395, 20.485], [-3.074, 0.397, 20.502], [-5.841, 0.396, 20.496], [-8.605, 0.394, 20.48], [-11.373, 0.396, 20.473], [-0.302, 3.063, 20.488], [-3.074, 3.064, 20.51], [-5.84, 3.064, 20.504], [-7.233, 1.728, 22.191], [-10.005, 1.727, 22.172], [-12.776, 1.728, 22.178], [-1.696, 4.395, 22.208], [-4.457, 4.395, 22.226], [-7.216, -0.934, 22.21], [-9.98, -0.937, 22.18], [-12.746, -0.936, 22.173], [-1.673, 1.73, 22.191], [-4.455, 1.73, 22.204], [-7.246, 1.735, 24.672], [-10.026, 1.735, 24.658], [-12.781, 1.733, 24.672], [-1.686, 4.398, 24.714], [-4.453, 4.397, 24.741], [-7.223, -0.933, 24.722], [-9.977, -0.934, 24.68], [-12.726, -0.931, 24.663], [-1.652, 1.736, 24.673], [-4.447, 1.736, 24.685]]}}, {"contact_face": "(001)", "contact_strains_percent": [-4.4, -5.4], "area_angstrom2": 57.4, "formula": "C63Cu24Ga46Si63", "electron_barrier_eV": 1.17, "hole_barrier_eV": 1.74, "interface_energy_J_per_m2": 1.02, "rough_electron_barrier_at_the_opposite_face_eV": 1.71, "k_mesh": [6, 4, 1], "largest_force_eV_per_angstrom": 0.029, "relaxation_settled": true, "thickest_mixed_layer_angstrom": 0.0, "contact_atoms": 70, "contact_atoms_over_3.6_angstrom_from_the_semiconductors": 56, "structure_from_the_learned_potential": {"lattice_angstrom": [[0.0, 5.329, 0.0], [-10.768, -2.664, 0.0], [1.299, 0.848, 40.672]], "species": ["Cu", "Cu", "Cu", "Cu", "Cu", "Cu", "Cu", "Cu", "Ga", "Ga", "Ga", "Ga", "Ga", "Ga", "Ga", "C", "C", "C", "C", "C", "C", "C", "Si", "Si", "Si", "Si", "Si", "Si", "Si", "C", "C", "C", "C", "C", "C", "C", "Si", "Si", "Si", "Si", "Si", "Si", "Si", "C", "C", "C", "C", "C", "C", "C", "Si", "Si", "Si", "Si", "Si", "Si", "Si", "C", "C", "C", "C", "C", "C", "C", "Si", "Si", "Si", "Si", "Si", "Si", "Si", "C", "C", "C", "C", "C", "C", "C", "Si", "Si", "Si", "Si", "Si", "Si", "Si", "C", "C", "C", "C", "C", "C", "C", "Si", "Si", "Si", "Si", "Si", "Si", "Si", "C", "C", "C", "C", "C", "C", "C", "Si", "Si", "Si", "Si", "Si", "Si", "Si", "C", "C", "C", "C", "C", "C", "C", "Si", "Si", "Si", "Si", "Si", "Si", "Si", "C", "C", "C", "C", "C", "C", "C", "Si", "Si", "Si", "Si", "Si", "Si", "Si", "Ga", "Ga", "Ga", "Ga", "Ga", "Ga", "Ga", "Cu", "Cu", "Cu", "Cu", "Cu", "Cu", "Cu", "Cu", "Ga", "Ga", "Ga", "Ga", "Ga", "Ga", "Ga", "Ga", "Ga", "Ga", "Ga", "Ga", "Ga", "Ga", "Ga", "Ga", "Cu", "Cu", "Cu", "Cu", "Cu", "Cu", "Cu", "Cu", "Ga", "Ga", "Ga", "Ga", "Ga", "Ga", "Ga", "Ga", "Ga", "Ga", "Ga", "Ga", "Ga", "Ga", "Ga", "Ga"], "cartesian_positions_angstrom": [[-3.267, 2.163, -14.176], [-5.973, 2.162, -14.175], [-0.582, 2.198, -14.183], [-8.657, 2.197, -14.181], [-5.98, -0.382, -14.165], [-3.26, -0.381, -14.165], [-0.558, 4.92, -14.168], [-8.681, -0.41, -14.17], [-4.621, 0.889, -12.415], [-7.527, 0.882, -12.407], [-1.716, 0.886, -12.407], [-9.496, -1.795, -12.372], [-10.513, 0.868, -12.372], [-2.965, 3.545, -12.301], [-6.264, 3.545, -12.299], [-4.616, 0.888, -10.388], [-7.672, 0.888, -10.387], [-1.56, 0.888, -10.387], [-9.257, -1.78, -10.374], [-10.743, 0.885, -10.374], [-3.066, 3.549, -10.338], [-6.165, 3.548, -10.337], [-7.712, -0.885, -9.777], [-1.521, 4.444, -9.776], [-9.215, 1.775, -9.774], [-0.018, 1.775, -9.775], [-4.616, -0.884, -9.771], [-3.084, 1.768, -9.761], [-6.149, 1.767, -9.76], [-7.7, -0.887, -7.878], [-0.008, 1.776, -7.877], [-1.532, 4.442, -7.877], [-4.616, -0.888, -7.874], [-9.224, 1.776, -7.876], [-3.08, 1.773, -7.869], [-6.152, 1.773, -7.869], [-9.235, -0.0, -7.243], [-10.765, 2.665, -7.243], [-6.157, -0.003, -7.24], [-3.075, -0.003, -7.24], [-1.541, 2.665, -7.24], [-7.691, 2.665, -7.241], [-4.616, 2.664, -7.238], [-9.232, -0.0, -5.345], [-6.156, -0.002, -5.344], [-7.692, 2.664, -5.344], [-3.077, -0.002, -5.344], [-4.616, 2.664, -5.342], [0.001, -0.0, -5.345], [-1.54, 2.664, -5.344], [-0.001, 1.776, -4.722], [-7.693, -0.889, -4.722], [-9.23, 1.776, -4.722], [-4.616, -0.889, -4.721], [-6.154, 1.775, -4.722], [-1.538, 4.44, -4.722], [-3.077, 1.775, -4.721], [0.0, 1.776, -2.831], [-7.692, -0.888, -2.831], [-9.23, 1.776, -2.831], [-4.615, -0.888, -2.831], [-6.153, 1.776, -2.831], [-1.538, 4.441, -2.831], [-3.077, 1.776, -2.831], [-1.538, 0.888, -2.204], [-9.23, -1.776, -2.204], [0.0, 3.553, -2.204], [-6.153, 3.553, -2.204], [-7.692, 0.888, -2.204], [-3.077, 3.553, -2.204], [-4.615, 0.888, -2.204], [-1.538, 0.888, -0.317], [-9.23, -1.776, -0.317], [0.0, 3.553, -0.317], [-6.153, 3.553, -0.317], [-7.692, 0.888, -0.317], [-3.077, 3.553, -0.317], [-4.615, 0.888, -0.317], [-9.23, 0.0, 0.314], [-6.153, 0.0, 0.314], [-7.692, 2.664, 0.314], [-3.077, 0.0, 0.314], [-4.615, 2.664, 0.314], [0.0, 0.0, 0.314], [-1.538, 2.664, 0.314], [-9.23, 0.0, 2.206], [-6.153, 0.0, 2.206], [-7.692, 2.664, 2.206], [-3.077, 0.0, 2.206], [-4.615, 2.664, 2.206], [0.0, 0.0, 2.206], [-1.538, 2.664, 2.206], [-1.538, 0.888, 2.831], [-9.23, -1.776, 2.831], [0.0, 3.553, 2.831], [-6.153, 3.553, 2.831], [-7.692, 0.888, 2.831], [-3.077, 3.553, 2.831], [-4.615, 0.888, 2.831], [-1.539, 0.889, 4.721], [-9.23, -1.775, 4.723], [0.0, 3.554, 4.722], [-6.153, 3.553, 4.726], [-7.692, 0.889, 4.722], [-3.077, 3.554, 4.724], [-4.616, 0.889, 4.722], [-0.002, 1.777, 5.346], [-7.693, -0.887, 5.348], [-9.23, 1.777, 5.346], [-4.615, -0.886, 5.35], [-6.154, 1.775, 5.346], [-1.537, 4.442, 5.347], [-3.077, 1.776, 5.344], [-3.077, 1.777, 7.236], [-6.154, 1.774, 7.239], [-9.227, 1.778, 7.239], [-1.534, 4.444, 7.241], [-10.773, -0.886, 7.24], [-7.696, -0.886, 7.246], [-4.615, -0.884, 7.248], [-4.616, 2.662, 7.857], [-10.761, 2.668, 7.865], [-7.688, 2.665, 7.865], [-1.544, 2.668, 7.864], [-9.239, 0.004, 7.867], [-3.069, 0.004, 7.868], [-6.159, 0.001, 7.874], [-4.619, 2.66, 9.749], [-7.678, 2.666, 9.762], [-1.56, 2.669, 9.763], [-10.745, 2.67, 9.767], [-9.258, 0.005, 9.769], [-3.058, 0.002, 9.776], [-6.168, -0.003, 9.791], [-4.606, -0.896, 10.369], [-9.204, 1.777, 10.402], [-7.73, -0.894, 10.406], [-3.093, 1.78, 10.403], [-0.034, 1.776, 10.402], [-1.504, 4.437, 10.407], [-6.145, 1.783, 10.409], [-4.476, -0.937, 12.741], [-8.18, -0.949, 12.806], [-1.031, 4.38, 12.816], [-0.431, 1.72, 12.824], [-8.849, 1.722, 12.834], [-3.266, 1.751, 12.858], [-6.043, 1.775, 12.869], [-10.053, -2.271, 14.543], [-10.05, 0.402, 14.543], [-1.994, 0.429, 14.588], [-1.988, 3.042, 14.602], [-7.349, 0.44, 14.608], [-4.678, 0.455, 14.631], [-7.355, 3.039, 14.629], [-4.676, 3.033, 14.651], [-8.7, -0.931, 16.309], [-0.6, 1.73, 16.318], [-3.304, 1.734, 16.359], [-6.03, 1.736, 16.364], [-8.746, 1.731, 16.33], [-0.652, 4.396, 16.306], [-3.329, 4.403, 16.316], [-6.018, -0.924, 16.315], [-8.701, -0.932, 18.823], [-0.622, 1.732, 18.827], [-3.316, 1.734, 18.847], [-6.015, 1.734, 18.848], [-8.715, 1.733, 18.833], [-0.637, 4.397, 18.824], [-3.322, 4.398, 18.829], [-6.01, -0.93, 18.827], [-10.057, 0.404, 20.558], [-1.979, 3.071, 20.564], [-4.668, 3.072, 20.566], [-7.36, 3.07, 20.561], [-10.058, -2.262, 20.559], [-1.979, 0.401, 20.564], [-4.668, 0.401, 20.566], [-7.36, 0.402, 20.56], [-8.703, -0.93, 22.279], [-0.63, 1.734, 22.28], [-3.324, 1.734, 22.285], [-6.019, 1.734, 22.282], [-8.715, 1.734, 22.28], [-0.638, 4.398, 22.3], [-3.324, 4.398, 22.315], [-6.012, -0.93, 22.302], [-8.672, -0.927, 24.768], [-0.6, 1.733, 24.762], [-3.318, 1.733, 24.767], [-6.036, 1.734, 24.764], [-8.735, 1.738, 24.77], [-0.643, 4.403, 24.809], [-3.321, 4.402, 24.832], [-5.998, -0.926, 24.809]]}, "structure_relaxed_in_r2scan": {"lattice_angstrom": [[0.0, 5.329, 0.0], [-10.768, -2.664, 0.0], [1.302, 0.858, 40.618]], "species": ["Cu", "Cu", "Cu", "Cu", "Cu", "Cu", "Cu", "Cu", "Ga", "Ga", "Ga", "Ga", "Ga", "Ga", "Ga", "C", "C", "C", "C", "C", "C", "C", "Si", "Si", "Si", "Si", "Si", "Si", "Si", "C", "C", "C", "C", "C", "C", "C", "Si", "Si", "Si", "Si", "Si", "Si", "Si", "C", "C", "C", "C", "C", "C", "C", "Si", "Si", "Si", "Si", "Si", "Si", "Si", "C", "C", "C", "C", "C", "C", "C", "Si", "Si", "Si", "Si", "Si", "Si", "Si", "C", "C", "C", "C", "C", "C", "C", "Si", "Si", "Si", "Si", "Si", "Si", "Si", "C", "C", "C", "C", "C", "C", "C", "Si", "Si", "Si", "Si", "Si", "Si", "Si", "C", "C", "C", "C", "C", "C", "C", "Si", "Si", "Si", "Si", "Si", "Si", "Si", "C", "C", "C", "C", "C", "C", "C", "Si", "Si", "Si", "Si", "Si", "Si", "Si", "C", "C", "C", "C", "C", "C", "C", "Si", "Si", "Si", "Si", "Si", "Si", "Si", "Ga", "Ga", "Ga", "Ga", "Ga", "Ga", "Ga", "Cu", "Cu", "Cu", "Cu", "Cu", "Cu", "Cu", "Cu", "Ga", "Ga", "Ga", "Ga", "Ga", "Ga", "Ga", "Ga", "Ga", "Ga", "Ga", "Ga", "Ga", "Ga", "Ga", "Ga", "Cu", "Cu", "Cu", "Cu", "Cu", "Cu", "Cu", "Cu", "Ga", "Ga", "Ga", "Ga", "Ga", "Ga", "Ga", "Ga", "Ga", "Ga", "Ga", "Ga", "Ga", "Ga", "Ga", "Ga"], "cartesian_positions_angstrom": [[-3.257, 2.157, -14.145], [-5.977, 2.162, -14.149], [-0.56, 2.181, -14.146], [-8.674, 2.19, -14.162], [-5.98, -0.397, -14.146], [-3.276, -0.401, -14.15], [-0.584, 4.897, -14.162], [-8.662, -0.427, -14.151], [-4.622, 0.892, -12.404], [-7.544, 0.901, -12.394], [-1.7, 0.877, -12.393], [-9.47, -1.78, -12.354], [-10.538, 0.896, -12.351], [-2.971, 3.55, -12.276], [-6.233, 3.549, -12.274], [-4.617, 0.894, -10.388], [-7.674, 0.894, -10.385], [-1.559, 0.892, -10.384], [-9.256, -1.774, -10.369], [-10.744, 0.89, -10.367], [-3.066, 3.552, -10.329], [-6.164, 3.554, -10.328], [-7.709, -0.878, -9.774], [-1.523, 4.45, -9.771], [-9.217, 1.78, -9.771], [-0.015, 1.779, -9.772], [-4.615, -0.876, -9.766], [-3.083, 1.77, -9.76], [-6.149, 1.771, -9.76], [-7.7, -0.886, -7.876], [-0.008, 1.777, -7.874], [-1.53, 4.442, -7.873], [-4.615, -0.886, -7.871], [-9.222, 1.777, -7.874], [-3.08, 1.773, -7.867], [-6.151, 1.774, -7.867], [-9.235, 0.001, -7.244], [-10.764, 2.666, -7.244], [-6.157, -0.001, -7.242], [-3.074, -0.002, -7.242], [-1.54, 2.665, -7.243], [-7.69, 2.666, -7.243], [-4.615, 2.664, -7.241], [-9.232, 0.0, -5.346], [-6.154, -0.001, -5.345], [-7.691, 2.665, -5.345], [-3.076, -0.001, -5.345], [-4.615, 2.664, -5.344], [0.002, 0.0, -5.346], [-1.539, 2.665, -5.345], [-0.001, 1.777, -4.723], [-7.693, -0.888, -4.722], [-9.23, 1.776, -4.723], [-4.615, -0.889, -4.722], [-6.154, 1.776, -4.723], [-1.538, 4.441, -4.722], [-3.077, 1.776, -4.722], [0.0, 1.776, -2.831], [-7.692, -0.888, -2.831], [-9.23, 1.776, -2.831], [-4.615, -0.888, -2.831], [-6.153, 1.776, -2.831], [-1.538, 4.441, -2.831], [-3.077, 1.776, -2.831], [-1.538, 0.888, -2.204], [-9.23, -1.776, -2.204], [0.0, 3.553, -2.204], [-6.153, 3.553, -2.204], [-7.692, 0.888, -2.204], [-3.077, 3.553, -2.204], [-4.615, 0.888, -2.204], [-1.538, 0.888, -0.317], [-9.23, -1.776, -0.317], [0.0, 3.553, -0.317], [-6.153, 3.553, -0.317], [-7.692, 0.888, -0.317], [-3.077, 3.553, -0.317], [-4.615, 0.888, -0.317], [-9.23, 0.0, 0.314], [-6.153, 0.0, 0.314], [-7.692, 2.664, 0.314], [-3.077, 0.0, 0.314], [-4.615, 2.664, 0.314], [0.0, 0.0, 0.314], [-1.538, 2.664, 0.314], [-9.23, 0.0, 2.206], [-6.153, 0.0, 2.206], [-7.692, 2.664, 2.206], [-3.077, 0.0, 2.206], [-4.615, 2.664, 2.206], [0.0, 0.0, 2.206], [-1.538, 2.664, 2.206], [-1.538, 0.888, 2.831], [-9.23, -1.776, 2.831], [0.0, 3.553, 2.831], [-6.153, 3.553, 2.831], [-7.692, 0.888, 2.831], [-3.077, 3.553, 2.831], [-4.615, 0.888, 2.831], [-1.538, 0.887, 4.719], [-9.23, -1.776, 4.721], [0.0, 3.553, 4.72], [-6.153, 3.551, 4.724], [-7.692, 0.886, 4.72], [-3.077, 3.552, 4.723], [-4.615, 0.886, 4.721], [-0.001, 1.776, 5.344], [-7.692, -0.888, 5.348], [-9.229, 1.776, 5.344], [-4.615, -0.888, 5.35], [-6.154, 1.773, 5.346], [-1.537, 4.44, 5.346], [-3.076, 1.774, 5.344], [-3.078, 1.773, 7.233], [-6.153, 1.772, 7.236], [-9.226, 1.776, 7.234], [-1.533, 4.441, 7.237], [-10.773, -0.888, 7.233], [-7.695, -0.887, 7.241], [-4.614, -0.887, 7.247], [-4.616, 2.658, 7.862], [-10.759, 2.666, 7.864], [-7.687, 2.664, 7.865], [-1.545, 2.664, 7.862], [-9.24, 0.001, 7.865], [-3.067, -0.0, 7.871], [-6.16, -0.0, 7.876], [-4.618, 2.657, 9.751], [-7.677, 2.664, 9.758], [-1.558, 2.664, 9.756], [-10.745, 2.666, 9.763], [-9.255, 0.001, 9.766], [-3.057, -0.001, 9.782], [-6.166, 0.001, 9.795], [-4.607, -0.898, 10.366], [-9.2, 1.775, 10.397], [-7.728, -0.895, 10.399], [-3.092, 1.781, 10.411], [-0.036, 1.775, 10.395], [-1.5, 4.432, 10.4], [-6.145, 1.786, 10.422], [-4.528, -0.922, 12.746], [-8.133, -0.924, 12.806], [-1.097, 4.404, 12.817], [-0.381, 1.732, 12.825], [-8.901, 1.757, 12.831], [-3.234, 1.753, 12.869], [-6.06, 1.796, 12.882], [-10.071, -2.276, 14.594], [-10.03, 0.397, 14.574], [-1.999, 0.426, 14.63], [-1.969, 3.039, 14.628], [-7.341, 0.442, 14.631], [-4.68, 0.458, 14.659], [-7.367, 3.038, 14.648], [-4.672, 3.032, 14.669], [-8.686, -0.921, 16.336], [-0.591, 1.738, 16.348], [-3.299, 1.741, 16.374], [-6.035, 1.74, 16.381], [-8.749, 1.731, 16.355], [-0.659, 4.392, 16.336], [-3.333, 4.401, 16.339], [-6.016, -0.92, 16.337], [-8.697, -0.933, 18.829], [-0.623, 1.733, 18.832], [-3.317, 1.734, 18.843], [-6.013, 1.731, 18.847], [-8.714, 1.729, 18.834], [-0.643, 4.395, 18.828], [-3.329, 4.398, 18.832], [-6.009, -0.931, 18.833], [-10.056, 0.401, 20.549], [-1.98, 3.067, 20.56], [-4.662, 3.068, 20.564], [-7.353, 3.066, 20.554], [-10.058, -2.266, 20.548], [-1.987, 0.4, 20.561], [-4.669, 0.4, 20.566], [-7.357, 0.4, 20.556], [-8.702, -0.931, 22.261], [-0.623, 1.733, 22.264], [-3.324, 1.733, 22.279], [-6.027, 1.731, 22.272], [-8.719, 1.73, 22.261], [-0.636, 4.396, 22.28], [-3.322, 4.398, 22.3], [-6.01, -0.931, 22.285], [-8.671, -0.923, 24.736], [-0.601, 1.74, 24.734], [-3.319, 1.739, 24.742], [-6.037, 1.736, 24.738], [-8.736, 1.733, 24.737], [-0.644, 4.397, 24.77], [-3.318, 4.4, 24.792], [-5.992, -0.924, 24.769]]}}], "run_times": ["structure search with the learned potential PET-MAD, 4 runs (101 to 250 atoms): 459 to 1,562 s each on 16 vCPUs (AMD EPYC).", "r²SCAN relaxation in our DFT code, 2 runs (196 to 250 atoms): 250 to 515 s each on 16 vCPUs (AMD EPYC).", "r²SCAN single point in our DFT code (250 atoms): 1,401 s on 16 vCPUs (AMD EPYC).", "r²SCAN single point in our DFT code (196 atoms): 329 s on 16 vCPUs (AMD EPYC)."]}